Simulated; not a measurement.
{"formula": "Au2SbTe", "space_group": "R3m", "property": "Mössbauer parameters", "of": {"nucleus": "197Au"}, "method": {"name": "r²SCAN", "program": "dft", "known_error": "Those of linear gold(I) were 11 to 38% too small, and those of square-planar gold(III) up to 1.9 mm/s off, most of all where the measured one is near zero."}, "notes": ["Spin–orbit coupling is left out, which can move the gradients at and beside Au, Sb and Te. In our tests it moved some heavy elements' by next to nothing, and Bi's in Bi₂Se₃ by over half.", "The line was fitted to shifts from −1.47 to +2.45 mm/s, so one outside that range may be further off."], "values": {"sites": {"Au1": {"isomer_shift_mm_per_s": null, "quadrupole_splitting_mm_per_s": 0.46, "Vzz_1e21_V_per_m2": 4.38, "asymmetry": 0, "Vzz_axis": "along c"}, "Au2": {"isomer_shift_mm_per_s": null, "quadrupole_splitting_mm_per_s": 0.99, "Vzz_1e21_V_per_m2": 9.37, "asymmetry": 0, "Vzz_axis": "along c"}}}, "structure": {"cell": {"a": 4.165, "c": 19.111}, "sites": [["Au", "3a", 0, 0, 0], ["Au", "3a", 0, 0, 0.2583], ["Sb", "3a", 0, 0, 0.5224], ["Te", "3a", 0, 0, 0.7426]], "relaxed_in": "r²SCAN", "starting_structure": "a calculated one from the Alexandria database"}, "ground_state": {"method": "r²SCAN", "program": "dft", "energy_above_hull_meV_per_atom": 76, "magnetic_order": "none"}, "notes_on_the_results": {"notes": ["The parameters are for atoms at rest. Velocities are for the γ ray of 77.3 keV. The splitting has the sign of eQVzz, for the ground level's tabulated quadrupole moment Q of +547 mb (Stone, IAEA, INDC(NDS)-0833, 2021). A site's number counts its element's sites in the structure's order.", "At Au1 the isomer shift comes out as +1.21 mm/s.", "At Au2 the isomer shift comes out as +2.87 mm/s.", "By Löwdin's projections in the DFT code, Au1's d orbitals hold 9.68 electrons, and dxy + dx²−y² − (dxz + dyz)/2 − dz² is −0.02, with z along the axis of Vzz; Au2's d orbitals hold 9.63 electrons, and dxy + dx²−y² − (dxz + dyz)/2 − dz² is −0.05, with z along the axis of Vzz. These counts move charge from anions to cations, so they compare only between sites with like neighbours, and to about 0.03 electron. A positive imbalance makes Vzz more positive, but uneven p orbitals, which aren't counted, often outweigh it.", "The isomer shift is against a source in Pt, from the density at the nucleus by a straight line that is fitted to the measured shifts of 12 sites. It misses those by nearly a fifth of their range, so the shift isn't given as a value."]}, "run_times": {"this_property": ["r²SCAN single point with electric field gradients (4 atoms, 10,976 k-points): 4.0 min on 4 vCPUs (Intel Xeon).", "r²SCAN single point with electric field gradients on a coarser k-mesh as a check (4 atoms, 5,324 k-points): 38 s on 4 vCPUs (Intel Xeon).", "r²SCAN single point (4 atoms, 2,560 k-points): 38 s on 4 vCPUs (AMD EPYC).", "Together these used 21 vCPU-minutes."]}}